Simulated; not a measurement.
{"formula": "RbCrI3", "space_group": "C2/c", "property": "surface energy and band edges", "of": {"face": "(0 0 1)", "terminations": ["I, with Cr at 1.20 Å beneath it as cut", "Rb, with 2 I at 0.19 Å beneath it as cut"]}, "method": {"name": "r²SCAN+U+rVV10 (U = 1 eV on Cr) on a slab, with HSE06 for the band edges that are marked so", "program": "dft", "known_error": "Magnets with a gap are untested, and on ten faces of other crystals ionisation energies were on average 0.8 eV too low in r²SCAN and 0.4 eV off in HSE06, and up to 1.7 and 1.1 too low. No slab in those tests had a U."}, "notes": ["The slab was started in the crystal's magnetic order, and no other was tried at the face.", "The band edges are the crystal's own, and leave out the face's states in the gap, which either side may hold.", "The moments are sizes, for each element's outermost atoms, however deep those lie. Each is within a sphere whose radius is about 0.4 of its atom's shortest bond, so a change in that bond at the face changes the value by that alone.", "The cut breaks 5.5 Cr–I (2.81 to 3.15 Å) and 5.5 Rb–I (3.63 to 4.10 Å) bonds per nm², for the two new faces together.", "The slab's two sides differ, so its energy and stress are their means, and any pair of numbers is in the order of the terminations.", "In the slab's middle, the orbitals that have a U started from the crystal's own filling. Near its faces they went on from a thinner slab's, which had started from that too. The free atoms were slightly shaken. The outer ions' other fillings weren't searched, and one may lie lower.", "The slab is bare and stoichiometric. A learned potential (PET-OMat) chose its cut and starting positions, from which r²SCAN+U+rVV10 relaxed it, with its middle held. A reconstruction may have been missed.", "The values leave out spin–orbit coupling.", "The remaining notes are on the crystal's structure and ground state.", "A real form can lie above another if it is made at high pressure or temperature. DFT can also misrank two forms, as r²SCAN puts rutile above anatase, and hcp Co above bcc.", "In our tests on five chlorides and bromides, the gap in r²SCAN with a U was up to 1.5 eV too narrow.", "r²SCAN+U+rVV10 can choose the wrong magnetic order, or give one to a crystal that really has none."], "caution": "Some of these results are doubtful; see the notes after them.", "values": {"mean_surface_energy_J_per_m2": 0.28, "ionisation_energy_eV": [5.87, 4.77], "electron_affinity_eV": [4.84, 3.73], "ionisation_energy_hse06_eV": [6.52, 5.42], "electron_affinity_hse06_eV": [4.17, 3.08], "empty_surface_states_below_conduction_bottom_eV": 0.2, "mean_tensile_surface_stress_averaged_over_directions_N_per_m": 0.1, "outer_atoms_move_out_from_slab_middle_A": [{"I": 0.09}, {"Rb": -0.21}], "moment_within_spheres_of_topmost_atoms_μB": [{"Cr": 3.61}, {"Cr": 3.7}], "their_moment_within_spheres_in_the_crystal_μB": [{"Cr": 3.72}, {"Cr": 3.72}]}, "structure": {"cell": {"a": 13.615, "b": 7.961, "c": 14.181, "beta": 96.84}, "sites": [["Rb", "8f", 0.1607, 0.4783, 0.3681], ["Cr", "4a", 0, 0, 0], ["Cr", "4e", 0, 0.9689, 0.25], ["I", "8f", 0.0832, 0.2173, 0.1439], ["I", "8f", 0.088, 0.2726, 0.6474], ["I", "8f", 0.1713, 0.0138, 0.9144]], "relaxed_in": "r²SCAN+U+rVV10 (U = 1 eV on Cr)", "starting_structure": "a measured one from the Crystallography Open Database", "slab": {"atoms": 40, "thickness_A": 28.2, "surface_cell": {"a": 7.96, "b": 7.89, "gamma": 59.7}}}, "ground_state": {"method": "r²SCAN+U+rVV10", "program": "dft", "energy_above_hull_meV_per_atom": 16, "magnetic_order": "ferrimagnetic"}, "notes_on_the_results": {"notes": ["In HSE06 the crystal and the slab may have their open shells in different states, so its band edges are less sure.", "Another cut of this face gives 0.28 J/m², as the mean of its two sides.", "The remaining notes are on the crystal's structure and ground state.", "The crystal's relaxation began in space group C2 with 20 atoms in the primitive cell, and ended within 0.03 Å of the higher symmetry of space group C2/c.", "The crystal lies 16 meV per atom above another structure of this formula, one from our own calculations in space group P2_1/c.", "Its opposed Cr moments are equal, as in an antiferromagnet, and it counts as ferrimagnetic only because no symmetry relates their sites."]}, "run_times": {"this_property": ["The learned potential PET-OMat, first guess at the structure, which DFT may not use (20 atoms): 10 s on 4 vCPUs (AMD EPYC).", "The learned potential PET-OMat, screening and relaxations of candidate slabs, 3 runs (at most 96 atoms): from 62 s (1 face) to 6.7 min (15 faces) on 16 vCPUs (Intel Xeon), summing to 9.0 min.", "r²SCAN+U+rVV10 relaxation in a fixed cell, 15 runs (spin-polarised): from 40 s (20 atoms, 9 k-points, cell with vacuum, 6 steps) to 10 min (40 atoms, 15 k-points, cell with vacuum, 4 steps) on 16 vCPUs, summing to 65 min.", "r²SCAN+U+rVV10 single point, 21 runs (spin-polarised): from 14 s (20 atoms, 9 k-points, cell with vacuum) to 13 min (40 atoms, 140 k-points) on 16 vCPUs, summing to 50 min.", "r²SCAN+U+rVV10 single point with band energies, 5 runs (spin-polarised): from 29 s (20 atoms, 15 k-points, bands at 1 k-point) to 11 min (60 atoms, 6 k-points, bands at 17 k-points, cell with vacuum) on 16 vCPUs, summing to 34 min.", "HSE06 single point with band energies (20 atoms, 15 k-points, bands at 3 k-points, spin-polarised): 1.9 min on 32 vCPUs (Intel Xeon).", "HSE06 single point, 2 runs (40 atoms, 2 k-points, spin-polarised, cell with vacuum): 33 to 38 min each on 32 vCPUs (Intel Xeon).", "HSE06 single point, 2 runs (20 atoms, 9 k-points, spin-polarised, cell with vacuum): 56 to 62 min each on 16 vCPUs (Intel Xeon).", "Together these used 112 vCPU-hours.", "These runs were for 5 cuts of its faces together."]}}